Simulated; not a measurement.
{"material": "amorphous SiO₂/largely crystalline HfO₂ with an oxide layer of 50% In and 50% Sn", "family": "dipole layers between amorphous silica and largely crystalline hafnia", "design": {"dopant": "Sn", "codopant": "In", "share": 50}, "added_cations_1e14_per_cm2": {"In": 3.63, "Sn": 3.63}, "method": "Learned potentials made this structure. NEP89 quenched the two films, and PET-MAD relaxed them, and then, with every mass set to 25 u, melted the middle of the stack at 5000 K, held it at 3200 K for 4.5 ps, cooled it to 1400 K in 9 ps and then to 100 K, and relaxed it. r²SCAN at 500 eV (PAW, Γ point, dipole correction) then relaxed it for up to 12 steps, towards 0.12 eV/Å. Atoms tagged 0 stayed where the potentials put them, and those tagged 2 moved as one body. The undoped stacks' and crystalline oxides' values were calculated beforehand in the DFT code, with the same PAW files. A threshold shift is the vacuum step of a blank, which is the same stack with a layer of HfO₂, less this stack's.", "check_against_measurements": "This method missed its check: for six elements, differences between mean shifts were 0.32 V off, where 0.25 was allowed and predicting no change gives 0.44. That supports a large change's direction, and not its size. The other quantities are unchecked. No measured shift was compared for In. No measured shift was compared for Sn.", "limits": "There is no silicon channel, gate metal or fixed charge, and the layer was put at the interface by hand. The potentials have no explicit long-range electrostatics. PET-MAD's energies favour large dipoles more than r²SCAN's do, so it probably exaggerates differences between layers. The slab's free faces can set its gap. The melt's height is fixed by an assumed volume for each oxide, which the added thickness mostly repeats.", "note": "This is one small glass. Its step scatters from glass to glass by 0.6 to 1.2 V, depending on the layer, so only the mean of many is a prediction. A state's shares are as the DFT code divides it among the atoms, and another division would give other shares.", "zero_of_the_shifts": "The blank only adds HfO₂ to HfO₂, which should shift nothing, yet its vacuum step lies 0.26 ± 0.05 V from that of the stack with no layer, for an unknown cause. So the zero of these shifts is unsure by about that much, and those from the blank were mostly more negative than the measured ones. This layer's mean shift is negative from the blank and positive from the stack with no layer, so the calculation doesn't show which way it moves a threshold.", "threshold_shift_of_all_cells_V": {"mean": -0.106, "standard_error": 0.069, "cells": 125, "mean_from_the_stack_with_no_layer": 0.149}, "r2SCAN": {"vacuum_step_hafnia_less_silica_eV": -2.156, "slab_gap_eV": 2.697, "highest_filled_state_shares": {"Si": 0.03, "O": 0.95, "Hf": 0.0, "Sn": 0.0, "In": 0.01}, "lowest_empty_state_shares": {"Si": 0.02, "O": 0.57, "Hf": 0.04, "Sn": 0.15, "In": 0.23}, "threshold_shift_V": 1.304, "largest_force_left_eV_per_angstrom": 0.302, "dopants": {"In": {"effective_coordination_number": 4.0, "oxygen_bond_angstrom": 2.079, "share_of_its_oxygens_on_Si": 0.33, "share_of_its_oxygens_on_Hf": 0.6}, "Sn": {"effective_coordination_number": 4.41, "oxygen_bond_angstrom": 1.991, "share_of_its_oxygens_on_Si": 0.41, "share_of_its_oxygens_on_Hf": 0.35}}, "Si_O_Si_bridges": 42, "oxygens_on_one_Si": 12, "O_O_bonds": 0}, "structure_from_the_learned_potentials": {"cell_angstrom": [10.5, 10.5, 29.0], "elements": "Si O Si O O O O O O Si O O O O Si Si O Si O Si O O O O Si O Si Si O O Si O O Si Si Si O O O Si O Si O O O Si Si Si Si O O O O O O O O O O O Si Si O O Si O O Si O O O O O O O Hf Hf O O Hf O O O Hf O O Hf O Hf O O Hf O Hf O O Hf Hf O O Hf O O Hf O O O O Hf Hf Hf O O O O O Hf O Hf O O O O O O O O Hf Hf O O O Hf Hf Hf O O O O O O Hf Hf O O O O Sn In O O O O O In Sn In O Sn In O O O O Sn O", "tags": "0001010000110101000111100111100111110110010100100001100100011101111000111121211111212121212121111122121121212222111221222221121112212212122212221111111111111111111111", "positions_angstrom": [[9.522, 5.212, 6.346], [1.116, 10.161, 7.557], [8.882, 2.516, 6.339], [2.757, 9.53, 11.58], [2.77, 6.05, 5.514], [8.393, 3.912, 12.817], [8.828, 3.955, 5.562], [6.67, 3.954, 8.912], [2.35, 8.626, 5.632], [1.227, 9.735, 5.967], [0.883, 7.895, 12.36], [10.326, 5.498, 12.205], [7.623, 1.512, 6.072], [4.304, 8.43, 9.851], [9.323, 7.994, 6.286], [3.328, 4.478, 9.087], [2.025, 3.406, 5.251], [4.542, 7.228, 8.797], [2.175, 1.933, 7.302], [2.91, 9.261, 10.0], [8.187, 0.615, 10.889], [0.984, 1.786, 9.617], [2.752, 2.333, 11.688], [5.944, 7.46, 7.978], [6.15, 8.318, 6.598], [5.666, 6.974, 15.039], [10.149, 7.031, 11.806], [0.093, 8.224, 9.209], [2.931, 0.169, 9.209], [8.635, 5.38, 7.714], [1.447, 2.0, 5.845], [7.547, 8.711, 10.12], [5.879, 2.286, 10.928], [7.332, 8.184, 11.659], [9.508, 4.176, 11.708], [1.518, 2.847, 10.764], [1.71, 0.561, 5.124], [4.209, 3.156, 9.298], [6.978, 9.482, 12.573], [3.375, 7.465, 6.082], [9.518, 6.581, 5.504], [8.011, 0.279, 12.528], [7.717, 8.217, 6.178], [4.234, 5.784, 9.471], [3.365, 7.484, 7.707], [2.111, 4.739, 6.227], [2.235, 8.631, 12.822], [8.258, 4.146, 8.689], [6.875, 0.624, 7.238], [3.033, 4.495, 7.523], [9.944, 7.774, 7.792], [9.455, 10.249, 13.077], [0.204, 3.063, 11.667], [5.924, 9.937, 6.69], [8.842, 2.826, 7.937], [9.963, 9.651, 9.662], [4.935, 7.755, 5.627], [0.576, 4.932, 6.726], [10.242, 9.147, 5.598], [1.682, 8.346, 9.46], [8.396, 10.046, 9.673], [5.744, 2.685, 9.348], [5.98, 1.523, 8.231], [10.118, 7.052, 10.192], [4.278, 2.248, 15.523], [8.909, 4.305, 10.177], [6.148, 7.099, 11.755], [1.67, 0.915, 8.454], [10.326, 1.927, 5.967], [8.086, 10.448, 8.084], [2.014, 4.238, 10.007], [3.351, 7.578, 13.317], [4.498, 4.764, 12.752], [4.797, 8.956, 19.833], [1.347, 4.614, 23.872], [10.045, 7.381, 19.717], [8.352, 6.059, 22.342], [6.376, 8.97, 17.883], [8.347, 1.044, 20.222], [8.22, 10.224, 18.226], [1.255, 3.557, 20.191], [1.488, 8.765, 19.957], [6.595, 2.223, 21.866], [1.495, 4.931, 18.543], [1.34, 2.17, 23.809], [4.881, 2.168, 14.035], [3.096, 3.466, 23.448], [3.335, 3.824, 18.656], [6.597, 3.473, 23.452], [10.424, 8.07, 14.904], [4.85, 9.865, 23.868], [2.87, 2.304, 19.827], [10.094, 7.466, 21.851], [3.191, 7.624, 19.69], [1.214, 5.41, 16.53], [0.549, 3.115, 17.959], [1.33, 10.075, 18.483], [4.796, 10.42, 18.376], [6.6, 10.193, 22.055], [8.353, 9.871, 23.866], [6.785, 2.341, 19.766], [3.1, 4.937, 22.056], [8.534, 3.466, 19.393], [6.516, 7.568, 19.65], [10.097, 10.192, 22.044], [4.888, 6.374, 20.206], [3.095, 2.216, 21.86], [8.056, 3.757, 16.401], [4.85, 0.808, 22.346], [10.1, 8.72, 23.434], [1.348, 0.804, 22.333], [10.089, 2.22, 21.854], [7.374, 1.386, 13.464], [8.395, 8.741, 19.541], [6.642, 1.008, 18.252], [8.348, 2.178, 23.818], [4.85, 6.056, 22.345], [2.934, 0.965, 18.331], [3.102, 8.718, 23.438], [6.61, 7.471, 21.86], [3.104, 7.464, 21.856], [3.102, 10.189, 22.048], [4.844, 4.617, 23.876], [1.416, 6.278, 20.153], [6.156, 3.944, 18.752], [1.35, 7.423, 23.804], [3.19, 6.282, 18.16], [10.151, 2.295, 19.698], [8.06, 4.92, 17.948], [8.36, 7.427, 23.816], [6.599, 4.944, 22.062], [0.114, 8.297, 17.927], [8.348, 0.812, 22.34], [1.349, 6.051, 22.338], [4.744, 4.959, 17.76], [4.843, 2.174, 23.822], [10.009, 5.713, 18.504], [4.855, 7.424, 23.814], [8.349, 4.621, 23.873], [10.099, 4.938, 22.052], [4.84, 1.346, 20.083], [6.605, 8.721, 23.444], [10.096, 3.467, 23.444], [1.351, 9.865, 23.859], [8.546, 6.485, 16.541], [8.184, 6.329, 20.157], [8.426, 9.623, 16.263], [10.042, 10.009, 14.934], [7.071, 7.883, 16.16], [10.024, 0.655, 18.35], [1.031, 10.473, 16.395], [6.393, 6.313, 17.926], [4.687, 0.757, 16.272], [9.825, 1.578, 15.112], [8.236, 2.863, 14.547], [10.48, 6.903, 16.432], [2.981, 10.151, 15.69], [4.681, 3.635, 16.268], [4.547, 2.887, 12.254], [0.853, 2.18, 16.246], [1.951, 9.691, 14.032], [3.189, 9.122, 17.691], [8.691, 7.552, 12.28], [2.671, 2.013, 15.392], [5.007, 6.559, 13.237], [1.29, 0.959, 20.201]]}, "structure_after_r2SCAN": {"cell_angstrom": [10.5, 10.5, 29.0], "elements": "Si O Si O O O O O O Si O O O O Si Si O Si O Si O O O O Si O Si Si O O Si O O Si Si Si O O O Si O Si O O O Si Si Si Si O O O O O O O O O O O Si Si O O Si O O Si O O O O O O O Hf Hf O O Hf O O O Hf O O Hf O Hf O O Hf O Hf O O Hf Hf O O Hf O O Hf O O O O Hf Hf Hf O O O O O Hf O Hf O O O O O O O O Hf Hf O O O Hf Hf Hf O O O O O O Hf Hf O O O O Sn In O O O O O In Sn In O Sn In O O O O Sn O", "tags": "0001010000110101000111100111100111110110010100100001100100011101111000111121211111212121212121111122121121212222111221222221121112212212122212221111111111111111111111", "positions_angstrom": [[9.522, 5.212, 6.346], [1.116, 10.161, 7.557], [8.882, 2.516, 6.339], [2.67, 9.55, 11.514], [2.77, 6.05, 5.514], [8.275, 3.757, 12.72], [8.828, 3.955, 5.562], [6.67, 3.954, 8.912], [2.35, 8.626, 5.632], [1.227, 9.735, 5.967], [0.82, 7.779, 12.211], [10.226, 5.403, 12.238], [7.623, 1.512, 6.072], [4.289, 8.435, 9.848], [9.323, 7.994, 6.286], [3.303, 4.477, 9.089], [2.025, 3.406, 5.251], [4.542, 7.228, 8.797], [2.175, 1.933, 7.302], [2.888, 9.258, 9.95], [8.001, 0.503, 10.815], [0.937, 1.748, 9.607], [2.698, 2.25, 11.661], [5.944, 7.46, 7.978], [6.15, 8.318, 6.598], [5.603, 6.764, 14.683], [10.066, 6.905, 11.725], [0.08, 8.174, 9.214], [2.943, 0.173, 9.181], [8.635, 5.38, 7.714], [1.447, 2.0, 5.845], [7.523, 8.587, 9.986], [5.877, 2.304, 10.919], [7.236, 8.008, 11.484], [9.446, 4.071, 11.696], [1.472, 2.804, 10.749], [1.71, 0.561, 5.124], [4.205, 3.166, 9.309], [6.803, 9.262, 12.424], [3.375, 7.465, 6.082], [9.518, 6.581, 5.504], [7.794, 0.089, 12.412], [7.717, 8.217, 6.178], [4.19, 5.794, 9.477], [3.365, 7.484, 7.707], [2.111, 4.739, 6.227], [2.069, 8.634, 12.692], [8.258, 4.146, 8.689], [6.875, 0.624, 7.238], [3.033, 4.495, 7.523], [9.944, 7.774, 7.792], [9.263, 10.1, 12.913], [0.172, 2.997, 11.68], [5.924, 9.937, 6.69], [8.842, 2.826, 7.937], [9.924, 9.576, 9.712], [4.935, 7.755, 5.627], [0.576, 4.932, 6.726], [10.242, 9.147, 5.598], [1.668, 8.322, 9.43], [8.354, 9.955, 9.628], [5.744, 2.689, 9.334], [5.98, 1.523, 8.231], [10.113, 6.928, 10.116], [4.092, 2.25, 15.334], [8.923, 4.272, 10.16], [6.059, 6.907, 11.496], [1.67, 0.915, 8.454], [10.326, 1.927, 5.967], [8.086, 10.448, 8.084], [1.983, 4.192, 9.997], [3.256, 7.727, 13.322], [4.118, 4.824, 12.449], [4.54, 8.76, 19.518], [1.033, 4.396, 23.482], [9.788, 7.203, 19.333], [8.038, 5.841, 21.952], [6.12, 8.827, 17.525], [8.034, 0.838, 19.85], [7.919, 10.08, 17.892], [0.898, 3.392, 19.922], [1.144, 8.588, 19.624], [6.281, 2.006, 21.476], [1.22, 4.678, 18.29], [1.026, 1.953, 23.419], [4.909, 2.448, 13.967], [2.782, 3.249, 23.058], [3.13, 3.807, 18.691], [6.283, 3.256, 23.062], [10.262, 7.886, 14.665], [4.536, 9.647, 23.478], [2.545, 2.118, 19.435], [9.78, 7.248, 21.461], [2.843, 7.5, 19.266], [0.763, 4.842, 16.111], [0.667, 2.704, 17.723], [1.055, 9.93, 18.117], [4.535, 10.238, 18.069], [6.286, 9.976, 21.665], [8.039, 9.653, 23.476], [6.494, 2.174, 19.398], [2.786, 4.72, 21.666], [8.305, 3.239, 18.988], [6.246, 7.427, 19.27], [9.783, 9.975, 21.655], [4.552, 6.162, 19.719], [2.781, 1.998, 21.471], [7.761, 3.593, 16.18], [4.536, 0.59, 21.956], [9.786, 8.502, 23.044], [1.034, 0.587, 21.944], [9.775, 2.002, 21.465], [7.088, 1.128, 13.366], [8.13, 8.541, 19.155], [6.351, 0.874, 17.881], [8.034, 1.96, 23.428], [4.536, 5.838, 21.955], [2.71, 0.771, 17.967], [2.787, 8.501, 23.049], [6.296, 7.254, 21.47], [2.79, 7.247, 21.466], [2.788, 9.972, 21.658], [4.53, 4.399, 23.486], [1.121, 6.094, 19.812], [5.946, 3.87, 18.551], [1.036, 7.205, 23.414], [2.737, 6.114, 17.738], [9.872, 2.066, 19.337], [7.762, 4.793, 17.679], [8.046, 7.21, 23.427], [6.285, 4.726, 21.673], [-0.05, 8.01, 17.55], [8.034, 0.594, 21.95], [1.035, 5.833, 21.948], [4.46, 4.934, 17.692], [4.529, 1.956, 23.432], [9.794, 5.497, 18.128], [4.541, 7.206, 23.425], [8.035, 4.404, 23.483], [9.785, 4.72, 21.662], [4.555, 1.145, 19.725], [6.291, 8.503, 23.054], [9.781, 3.25, 23.054], [1.037, 9.647, 23.469], [8.293, 6.327, 16.255], [7.901, 6.114, 19.746], [8.245, 9.506, 15.949], [9.951, 9.904, 14.722], [6.913, 7.795, 15.772], [9.726, 0.422, 18.032], [0.81, 10.422, 16.141], [6.12, 6.213, 17.582], [4.467, 0.699, 15.963], [9.658, 1.545, 14.861], [7.908, 2.645, 14.375], [10.24, 6.594, 16.079], [2.713, 10.234, 15.406], [4.323, 3.541, 16.266], [4.465, 2.935, 12.129], [0.652, 2.626, 15.68], [1.578, 9.706, 13.82], [2.925, 8.91, 17.462], [8.584, 7.402, 12.147], [2.505, 1.985, 15.028], [4.792, 6.563, 12.942], [1.004, 0.745, 19.84]]}, "run_times": ["melt and quench of 2 cells with the learned potential PET-MAD, 64 runs (166 atoms): 2,500 to 6,075 s each on 4 vCPUs (AMD EPYC, Intel Xeon).", "r²SCAN relaxation, 127 runs (166 atoms): 131 to 1,155 s each on 16 vCPUs (AMD EPYC, Intel Xeon).", "HSE06 single point, 4 runs (166 atoms): 437 to 1,219 s each on 16 vCPUs (AMD EPYC, Intel Xeon)."]}